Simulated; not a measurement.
{"material": "Pmmn Ag₃Sn(001) on I-43m Pd₁₆S₇(110)", "family": "joints between two conductors", "design": {"substrate": "Pd16S7", "film": "Ag3Sn", "fit": 1}, "method": "One abrupt interface between two stoichiometric slabs in vacuum, at 0 K, with the film strained to the substrate. Indices are on the axes of each space group's standard setting. Each crystal was relaxed beforehand in r²SCAN+rVV10 in VASP. The learned potential PET-MAD ranked its faces and endings, and with D3 chose the arrangement, and but for magnetic metals and some other magnets set the film's thinning and inner displacements and each slab's far face, which DFT holds as they are. r²SCAN+rVV10 in our DFT code (PAW, 480 eV, dipole correction) relaxed up to 6 Å on each side of the interface, and the same atoms of each slab alone, for up to three pairs of endings. The values are those of the pair with the highest work of separation less the cost of its two cuts, which is the potential's less what the bare slabs gain in DFT. That pair's bare substrate is then looked up in a table, made once beforehand, of the slabs that this library's calculations relaxed for the same cut of that face. The lowest in the same cell and on the same k-mesh is taken, unless one on another mesh, or in a smaller cell that tiles this one, is clearly lower. Any with more paired anions is passed over. The table's slab is run as it stands, in this cell and on this k-mesh, and here it's 0.07 J/m² lower than the search's own. So the work of separation, the substrate's bare levels and the contact potential are that slab's. The bare film is the search's own, and may not be its lowest.", "check_against_measurements": {"summary": "The works were compared with published values for 30 pairs. The 6 pairs of solid elements, whose values rest on estimated surface energies, were 0.27 J/m² off (root mean square), but the 24 of a metal on a carbide, nitride or boride, mostly measured as liquid drops and then raised by 28% (the median by which the solid metals' calculated surface energies exceed their liquids' measured surface tensions), were 1.3 J/m² too high on average, and their differences hardly beat predicting none (1.15 against 1.26 J/m²). The work functions of 41 faces, nearly all of elements, were 0.31 eV off, and 0.11 eV too low on average. Works between other compounds, and the distance, are unchecked. About a fifth of the library was added after this comparison: most of its magnets, ordered alloys and semimetals, every crystal of over 24 atoms, and those with Pr, Nd or a noble gas.", "properties": {"work of separation": {"bar": "missed, with an error in a change of 1.18 J/m², against a bar of 0.45 and 1.44 for predicting no change", "least_change_taken_as_resolved": "1.45 J/m²"}, "contact potential": {"bar": "missed, with an error in a change of 0.41 eV, against a bar of 0.30 and 0.82 for predicting no change", "least_change_taken_as_resolved": "0.45 eV"}}}, "warnings": ["Nothing tests how far the two crystals would react in time, or whether this interface could be grown. Other faces, endings or oxygen contents can give very different values."], "caution": "Some of these results are doubtful; see the notes after them.", "substrate": {"formula": "Pd16S7", "space_group": "I-43m", "lattice_lengths_A": [8.956, 8.956, 8.956], "face": "(110)", "cells_in_the_ending": 1, "outer_planes_before_relaxing": "Pd₃, PdS at 0.6 Å, Pd₂ at 1.1 Å, S₂ at 1.7 Å", "on_the_relaxed_bare_face": "each element's outermost atom lies at a depth of 0.0 Å for S and 0.8 Å for Pd", "bare_work_function_eV": 5.03}, "film": {"formula": "Ag3Sn", "space_group": "Pmmn", "lattice_lengths_A": [4.764, 6.022, 5.165], "face": "(001)", "cells_in_the_ending": 1, "outer_planes_before_relaxing": "AgSn, Ag₂ at 0.9 Å, Ag₂ at 2.6 Å", "on_the_relaxed_bare_face": "each element's outermost atom lies at a depth of 0.0 Å for Sn and 0.2 Å for Ag", "note": "The lattice lengths are the unstrained crystal's, and the bare levels the strained film's.", "bare_work_function_eV": 4.42}, "fit": "4 cells of Ag₃Sn(001) on 2 of Pd₁₆S₇(110), with [1-10] along [1-1-1], in 113.4 Å² and 188 atoms; the film is strained by +3.1% and −4.2% in the plane and +1.0% along its normal", "values": {"work_of_separation_J_per_m2": 2.22, "shortest_distance_across_A": 2.51, "contact_potential_eV": -0.61}, "standard_errors": {}, "definitions": {"work_of_separation_J_per_m2": "The energy to part the interface into two relaxed slabs, with the film still strained.", "shortest_distance_across_A": "The shortest distance between an atom of the substrate and one of the film.", "contact_potential_eV": "The film's work function less the substrate's, on the bare faces that join."}, "search": ["the learned potential PET-MAD, with D3's dispersion, relaxed 32 placings of 2 pairs of endings, and has a work of separation of 2.35 J/m² for this one, against its own bare slabs", "Pd₁₆S₇ ends, before relaxing and in one cell of its face, in Pd₃, PdS at 0.6 Å, Pd₂ at 1.1 Å, S₂ at 1.7 Å", "Ag₃Sn ends, before relaxing and in one cell of its face, in AgSn, Ag₂ at 0.9 Å, Ag₂ at 2.6 Å"], "other_endings": ["with Pd₁₆S₇ ending in Pd₄S₃, Pd₃ at 1.5 Å, PdS at 2.1 Å, Pd₂ at 2.6 Å, the search's own cells rank 0.52 J/m² behind in the same DFT, and that pair was taken no further"], "bonding": "shortest distance across 2.51 Å (Sn–Pd, the film's atom first); contacts within 1.17 times their covalent radii and 0.7 Å of both atoms' shortest: Sn–Pd 11.5 per nm² at 2.51–3.25 Å, Ag–S 0.9 per nm² at 2.59 Å, Ag–Pd 18.5 per nm² at 2.67–3.27 Å", "structure": {"cell_A": [[7.756, 0.0, 0.0], [2.585, 14.626, 0.0], [0.0, 0.0, 40.32]], "symbols": "Pd Pd Pd Pd S S S Pd Pd Pd S Pd Pd Pd S S Pd Pd Pd S Pd Pd Pd Pd Pd Pd Pd S S S Pd Pd Pd S Pd Pd Pd S S Pd Pd Pd S Pd Pd Pd Pd Pd Pd Pd S S S Pd Pd Pd S Pd Pd Pd S S Pd Pd Pd S Pd Pd Pd Pd Pd Pd Pd S S S Pd Pd Pd S Pd Pd Pd S S Pd Pd Pd S Pd Pd Pd Sn Ag Ag Ag Ag Ag Ag Sn Sn Ag Ag Ag Ag Ag Ag Sn Sn Ag Ag Ag Ag Ag Ag Sn Sn Ag Ag Ag Ag Ag Ag Sn Sn Ag Ag Ag Ag Ag Ag Sn Sn Ag Ag Ag Ag Ag Ag Sn Sn Ag Ag Ag Ag Ag Ag Sn Sn Ag Ag Ag Ag Ag Ag Sn Sn Ag Ag Ag Ag Ag Ag Sn Sn Ag Ag Ag Ag Ag Ag Sn Sn Ag Ag Ag Ag Ag Ag Sn Sn Ag Ag Ag Ag Ag Ag Sn", "substrate_atoms": 92, "positions_from_the_learned_potential_A": [[6.0, 0.08, 7.17], [5.83, 5.69, 7.17], [1.34, 5.61, 7.01], [4.84, 3.13, 7.01], [2.66, 3.76, 6.8], [4.93, 14.61, 6.86], [6.96, 2.21, 6.86], [0.66, 0.94, 8.34], [7.36, 3.87, 8.42], [3.78, 0.91, 8.42], [4.37, 6.18, 8.89], [2.2, 3.11, 8.95], [2.19, 5.79, 9.57], [4.73, 3.99, 9.57], [5.13, 1.8, 10.04], [7.75, 5.43, 10.04], [2.16, 0.3, 10.58], [7.32, 2.13, 10.58], [4.74, 6.71, 11.09], [1.77, 2.51, 11.19], [6.43, 4.56, 11.66], [4.74, 0.27, 11.66], [3.19, 4.5, 11.76], [0.72, 3.67, 13.27], [3.17, 1.95, 13.2], [6.43, 1.87, 13.24], [7.35, 6.72, 13.27], [0.03, 0.05, 13.2], [4.97, 3.66, 13.22], [1.74, 5.93, 13.23], [3.06, 4.54, 14.71], [4.7, 0.22, 14.78], [6.33, 4.57, 14.85], [1.76, 2.55, 15.18], [4.68, 6.71, 15.18], [7.35, 2.18, 15.9], [2.12, 0.35, 15.84], [7.43, 5.56, 16.57], [5.14, 1.82, 16.3], [4.5, 3.9, 16.91], [1.9, 5.71, 16.94], [1.87, 3.02, 17.5], [4.11, 6.13, 17.29], [3.73, 1.07, 17.92], [6.87, 4.03, 18.16], [0.54, 0.62, 18.07], [3.42, 7.4, 7.17], [3.25, 13.0, 7.17], [6.51, 12.92, 7.01], [2.25, 10.44, 7.01], [7.83, 11.08, 6.8], [7.52, 7.3, 6.86], [4.37, 9.52, 6.86], [5.83, 8.26, 8.34], [4.77, 11.18, 8.42], [8.95, 8.22, 8.42], [9.54, 13.49, 8.89], [7.37, 10.43, 8.95], [7.36, 13.1, 9.57], [2.14, 11.31, 9.57], [2.54, 9.12, 10.04], [5.16, 12.75, 10.04], [7.33, 7.62, 10.58], [4.74, 9.45, 10.58], [9.92, 14.02, 11.09], [6.94, 9.82, 11.19], [3.85, 11.88, 11.66], [2.16, 7.59, 11.66], [8.36, 11.82, 11.76], [5.95, 10.97, 13.21], [8.36, 9.26, 13.23], [3.81, 9.21, 13.19], [4.78, 14.02, 13.2], [5.21, 7.43, 13.14], [2.41, 11.03, 13.27], [6.95, 13.21, 13.21], [8.39, 11.84, 14.85], [2.1, 7.56, 14.82], [3.9, 11.93, 14.82], [7.1, 9.9, 15.15], [9.89, 14.03, 15.3], [4.9, 9.5, 15.68], [7.23, 7.75, 15.97], [5.12, 12.82, 16.54], [2.74, 9.1, 16.4], [2.33, 11.24, 16.99], [7.28, 13.15, 17.07], [7.54, 10.43, 17.42], [9.53, 13.42, 17.48], [9.09, 8.11, 18.01], [4.94, 10.99, 17.99], [4.2, 8.35, 18.16], [2.08, 1.04, 33.52], [4.35, 2.86, 33.31], [4.83, 0.1, 32.6], [7.1, 1.97, 32.59], [3.2, 1.93, 30.88], [5.49, 3.79, 30.87], [6.29, 13.84, 30.03], [5.97, 1.03, 29.95], [2.09, 1.03, 28.28], [4.35, 2.86, 28.23], [4.84, 0.12, 27.35], [7.11, 1.95, 27.35], [3.22, 1.95, 25.68], [5.48, 3.77, 25.69], [6.29, 13.83, 24.81], [5.97, 1.03, 24.76], [2.11, 1.04, 23.12], [4.36, 2.85, 23.05], [4.82, 0.14, 22.07], [7.06, 1.93, 22.27], [3.25, 1.95, 20.5], [5.55, 3.74, 20.63], [6.11, 13.7, 19.68], [6.01, 1.47, 19.12], [6.61, 4.69, 33.52], [8.87, 6.52, 33.31], [1.59, 3.76, 32.6], [3.87, 5.62, 32.59], [7.72, 5.59, 30.88], [2.26, 7.44, 30.87], [8.23, 2.87, 30.03], [2.74, 4.69, 29.95], [6.62, 4.69, 28.28], [8.88, 6.51, 28.23], [1.6, 3.77, 27.35], [3.87, 5.6, 27.35], [7.75, 5.6, 25.68], [2.25, 7.43, 25.69], [8.23, 2.86, 24.81], [2.74, 4.69, 24.76], [6.66, 4.75, 23.05], [8.86, 6.58, 22.93], [1.62, 3.83, 22.28], [3.88, 5.58, 22.16], [7.88, 5.78, 20.24], [2.45, 7.45, 20.43], [0.63, 2.78, 19.96], [2.69, 4.65, 19.48], [3.37, 8.35, 33.52], [5.64, 10.18, 33.31], [6.12, 7.41, 32.6], [8.4, 9.28, 32.59], [4.49, 9.25, 30.88], [6.78, 11.1, 30.87], [5.0, 6.52, 30.03], [7.26, 8.35, 29.95], [3.38, 8.34, 28.28], [5.64, 10.17, 28.23], [6.13, 7.43, 27.35], [8.4, 9.26, 27.35], [4.52, 9.26, 25.68], [6.77, 11.09, 25.69], [5.0, 6.52, 24.81], [7.26, 8.34, 24.76], [3.38, 8.33, 23.06], [5.69, 10.14, 23.05], [6.12, 7.44, 22.03], [8.33, 9.2, 21.94], [4.48, 9.5, 20.61], [6.85, 11.07, 20.25], [5.13, 6.23, 19.67], [6.74, 8.44, 19.0], [7.9, 12.01, 33.52], [10.17, 13.83, 33.31], [2.89, 11.07, 32.6], [5.17, 12.94, 32.59], [9.02, 12.9, 30.88], [0.97, 0.13, 30.87], [9.52, 10.18, 30.03], [4.03, 12.0, 29.95], [7.91, 12.0, 28.28], [10.17, 13.83, 28.23], [2.9, 11.09, 27.35], [5.17, 12.92, 27.35], [9.04, 12.92, 25.68], [0.95, 0.12, 25.69], [9.52, 10.17, 24.81], [4.03, 12.0, 24.76], [7.87, 11.98, 22.92], [10.09, 13.79, 23.06], [2.75, 11.07, 22.24], [5.18, 12.84, 22.24], [8.84, 13.2, 20.25], [0.98, 0.15, 20.72], [9.51, 10.28, 19.6], [3.7, 12.23, 19.79]], "relaxed_positions_A": [[6.0, 0.08, 7.17], [5.83, 5.69, 7.17], [1.34, 5.61, 7.01], [4.84, 3.13, 7.01], [2.66, 3.76, 6.8], [4.93, 14.61, 6.86], [6.96, 2.21, 6.86], [0.66, 0.94, 8.34], [7.36, 3.87, 8.42], [3.78, 0.91, 8.42], [4.37, 6.18, 8.89], [2.2, 3.11, 8.95], [2.19, 5.79, 9.57], [4.73, 3.99, 9.57], [5.13, 1.8, 10.04], [7.75, 5.43, 10.04], [2.16, 0.3, 10.58], [7.32, 2.13, 10.58], [4.74, 6.71, 11.09], [1.77, 2.51, 11.19], [6.43, 4.56, 11.66], [4.74, 0.27, 11.66], [3.19, 4.5, 11.76], [0.75, 3.67, 13.29], [3.16, 1.98, 13.22], [6.43, 1.86, 13.23], [7.34, 6.7, 13.26], [0.03, 0.05, 13.18], [4.97, 3.65, 13.21], [1.76, 5.95, 13.25], [3.08, 4.52, 14.71], [4.71, 0.22, 14.79], [6.31, 4.54, 14.87], [1.75, 2.51, 15.18], [4.72, 6.71, 15.2], [7.34, 2.15, 15.91], [2.12, 0.33, 15.86], [7.49, 5.49, 16.56], [5.13, 1.81, 16.32], [4.48, 3.9, 16.93], [1.96, 5.72, 16.94], [1.81, 3.04, 17.5], [4.16, 6.15, 17.29], [3.7, 1.12, 17.97], [6.84, 3.98, 18.17], [0.58, 0.59, 18.13], [3.42, 7.4, 7.17], [3.25, 13.0, 7.17], [6.51, 12.92, 7.01], [2.25, 10.44, 7.01], [7.83, 11.08, 6.8], [7.52, 7.3, 6.86], [4.37, 9.52, 6.86], [5.83, 8.26, 8.34], [4.77, 11.18, 8.42], [8.95, 8.22, 8.42], [9.54, 13.49, 8.89], [7.37, 10.43, 8.95], [7.36, 13.1, 9.57], [2.14, 11.31, 9.57], [2.54, 9.12, 10.04], [5.16, 12.75, 10.04], [7.33, 7.62, 10.58], [4.74, 9.45, 10.58], [9.92, 14.02, 11.09], [6.94, 9.82, 11.19], [3.85, 11.88, 11.66], [2.16, 7.59, 11.66], [8.36, 11.82, 11.76], [6.0, 10.95, 13.24], [8.37, 9.28, 13.26], [3.82, 9.2, 13.2], [4.79, 14.0, 13.2], [5.19, 7.4, 13.15], [2.42, 11.02, 13.27], [6.97, 13.22, 13.21], [8.4, 11.81, 14.85], [2.13, 7.57, 14.84], [3.9, 11.91, 14.81], [7.06, 9.86, 15.16], [9.91, 14.03, 15.28], [4.87, 9.49, 15.71], [7.27, 7.7, 15.95], [5.16, 12.78, 16.5], [2.71, 9.09, 16.48], [2.35, 11.26, 17.02], [7.31, 13.13, 17.07], [7.56, 10.38, 17.39], [9.55, 13.44, 17.43], [9.07, 8.05, 18.07], [5.0, 10.99, 18.03], [4.22, 8.34, 18.2], [2.09, 1.06, 33.57], [4.36, 2.88, 33.36], [4.83, 0.12, 32.65], [7.11, 1.99, 32.65], [3.21, 1.95, 30.93], [5.5, 3.81, 30.93], [6.3, 13.86, 30.09], [5.98, 1.06, 30.0], [2.1, 1.05, 28.34], [4.36, 2.88, 28.29], [4.84, 0.14, 27.41], [7.11, 1.97, 27.41], [3.23, 1.97, 25.74], [5.49, 3.79, 25.74], [6.3, 13.85, 24.86], [5.98, 1.05, 24.81], [2.11, 1.05, 23.14], [4.37, 2.89, 23.09], [4.79, 0.16, 22.14], [7.06, 1.94, 22.3], [3.23, 1.91, 20.55], [5.53, 3.71, 20.63], [6.11, 13.7, 19.68], [6.02, 1.4, 19.16], [6.61, 4.71, 33.57], [8.88, 6.54, 33.36], [1.6, 3.78, 32.65], [3.88, 5.65, 32.65], [7.73, 5.61, 30.93], [2.27, 7.47, 30.93], [8.24, 2.89, 30.09], [2.75, 4.71, 30.0], [6.62, 4.71, 28.34], [8.88, 6.54, 28.29], [1.61, 3.79, 27.41], [3.88, 5.62, 27.41], [7.76, 5.63, 25.74], [2.26, 7.45, 25.74], [8.24, 2.88, 24.86], [2.75, 4.71, 24.81], [6.66, 4.79, 23.0], [8.87, 6.59, 22.93], [1.62, 3.85, 22.31], [3.88, 5.62, 22.17], [7.95, 5.82, 20.18], [2.5, 7.47, 20.45], [0.63, 2.8, 19.99], [2.76, 4.59, 19.45], [3.38, 8.37, 33.57], [5.65, 10.2, 33.36], [6.13, 7.44, 32.65], [8.41, 9.3, 32.65], [4.5, 9.27, 30.93], [6.79, 11.12, 30.93], [5.01, 6.54, 30.09], [7.27, 8.37, 30.0], [3.39, 8.36, 28.34], [5.65, 10.19, 28.29], [6.14, 7.45, 27.41], [8.41, 9.28, 27.41], [4.53, 9.28, 25.74], [6.78, 11.11, 25.74], [5.01, 6.54, 24.86], [7.27, 8.37, 24.81], [3.39, 8.39, 23.05], [5.71, 10.14, 23.08], [6.13, 7.48, 22.0], [8.35, 9.22, 22.0], [4.47, 9.58, 20.62], [6.85, 11.09, 20.3], [5.19, 6.2, 19.67], [6.73, 8.49, 19.06], [7.91, 12.03, 33.57], [10.17, 13.85, 33.36], [2.89, 11.09, 32.65], [5.17, 12.96, 32.65], [9.03, 12.92, 30.93], [0.97, 0.15, 30.93], [9.53, 10.2, 30.09], [4.04, 12.02, 30.0], [7.92, 12.02, 28.34], [10.18, 13.85, 28.29], [2.9, 11.11, 27.41], [5.18, 12.94, 27.41], [9.05, 12.94, 25.74], [0.96, 0.14, 25.74], [9.53, 10.19, 24.86], [4.04, 12.02, 24.81], [7.86, 12.0, 22.97], [10.1, 13.82, 23.13], [2.77, 11.14, 22.23], [5.16, 12.83, 22.22], [8.81, 13.18, 20.39], [0.96, 0.15, 20.77], [9.48, 10.26, 19.62], [3.63, 12.3, 19.67]], "largest_force_eV_per_A": 0.026}, "notes_on_the_results": {"warnings": ["The joined cell has rearranged, moving an atom of Pd in Pd₁₆S₇ by 1.6 Å, and another search could end elsewhere.", "Alone, the slab of Pd₁₆S₇ has rearranged, moving an atom of Pd by 2.8 Å. Its bare levels are that slab's, and the work is measured against it.", "The method joins the film to the table's slab again only where under 0.5 J/m² of work is left, so this joined cell is the search's own, and may not be the lowest. A lower one would have a higher work, and could have another line-up and dipole.", "The comparison with measurements had each search's own bare slabs and joined cell, so it doesn't test a work that is found this way."]}, "run_times": ["structure search with the learned potential PET-MAD and D3 (188 atoms): 382 s on 16 vCPUs (AMD EPYC).", "r²SCAN+rVV10 relaxation of a slab in our DFT code, 5 runs (92 to 188 atoms): 134 to 777 s each on 16 vCPUs (AMD EPYC).", "r²SCAN+rVV10 single point of a slab in our DFT code, 5 runs (92 to 188 atoms): 63 to 500 s each on 16 vCPUs (AMD EPYC, Intel Xeon).", "r²SCAN+rVV10 single point of the table's slab in our DFT code (92 atoms): 133 s on 16 vCPUs (Intel Xeon)."]}